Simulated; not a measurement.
{"formula": "Na3Bi2NpTe6", "space_group": "C2/m", "property": "Bader charges", "method": {"name": "r²SCAN+rVV10, with Bader's analysis of the density", "program": "our DFT code", "known_error": "In our tests on over 100 crystals, our DFT code's and VASP's mean charges of an element differed by 0.01 e in the median, and by about 0.3 e at most, in perchlorates, where our DFT code's match a calculation with all the electrons."}, "notes": ["A Bader charge is not an oxidation state: in a salt it's usually smaller, and in an alloy it also counts how the atoms share the space.", "Our own script averages the atoms' charges, and gives any maximum of the density on a bond between two like atoms of a non-metal or metalloid to those atoms.", "The values leave out spin–orbit coupling.", "The remaining notes are on the crystal's structure and ground state.", "A partly filled 5f shell has several states in r²SCAN, and a calculation can end in one that is up to 0.1 eV per atom above the lowest, with another gap and another ranking of the magnetic orders.", "The ground state's moments on neptunium are the spins alone, without the orbital moments that spin–orbit coupling brings. The real moments on neptunium, and their order, may be quite different, or they may vanish.", "The ground state's band edges weren't searched for again with spin–orbit coupling, so its gap with that may be too wide. The ground state's two gaps alone don't show whether spin–orbit coupling has inverted the bands.", "With moments on an open 5f shell, the gap in r²SCAN+rVV10 was typically one to two thirds of HSE06's in our tests, both without spin–orbit coupling, which may narrow them.", "With spin–orbit coupling a gap in r²SCAN+rVV10 is usually too narrow, unless the bands are inverted, so it needn't be nearer the real one than the gap without.", "r²SCAN+rVV10 can choose the wrong magnetic order, or give one to a crystal that really has none."], "structure": {"cell": {"a": 7.751, "b": 13.424, "c": 7.922, "beta": 108.99}, "sites": [["Na", "2a", 0, 0, 0], ["Na", "4g", 0, 0.3303, 0], ["Bi", "4h", 0, 0.1665, 0.5], ["Np", "2d", 0, 0.5, 0.5], ["Te", "4i", 0.245, 0, 0.7428], ["Te", "8j", 0.2479, 0.332, 0.7406]], "relaxed_in": "r²SCAN+rVV10", "starting_structure": "a calculated one from the Alexandria database"}, "values": {"mean_charges_e": {"Na": 0.85, "Bi": 0.89, "Np": 1.68, "Te": -1.0}, "mean_basin_volumes_Å3": {"Na": 10.3, "Bi": 26.2, "Np": 24.0, "Te": 47.1}}, "ground_state": {"method": "r²SCAN+rVV10", "program": "our DFT code", "energy_above_hull_meV_per_atom": 3, "magnetic_order": "antiferromagnetic"}, "notes_on_the_results": {"notes": ["The remaining notes are on the crystal's structure and ground state.", "The spins lie 7.8 Å or more apart and hardly couple, so they would be paramagnetic at all but the lowest temperatures."]}, "run_times": {"this_property": ["Our DFT code, r²SCAN+rVV10 single point with Bader charges (24 atoms, 64 k-points, spin-polarised): 82 s on 16 vCPUs (AMD EPYC)."]}}